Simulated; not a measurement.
{"material": "amorphous SiO₂/largely crystalline HfO₂ with an oxide layer of 50% Lu and 50% Sr", "family": "dipole layers between amorphous silica and largely crystalline hafnia", "design": {"dopant": "Sr", "codopant": "Lu", "share": 50}, "added_cations_1e14_per_cm2": {"Lu": 3.63, "Sr": 3.63}, "method": "Learned potentials made this structure. NEP89 quenched the two films, and PET-MAD relaxed them, and then, with every mass set to 25 u, melted the middle of the stack at 5000 K, held it at 3200 K for 4.5 ps, cooled it to 1400 K in 9 ps and then to 100 K, and relaxed it. r²SCAN at 500 eV (PAW, Γ point, dipole correction) then relaxed it for up to 12 steps, towards 0.12 eV/Å. Atoms tagged 0 stayed where the potentials put them, and those tagged 2 moved as one body. The undoped stacks' and crystalline oxides' values were calculated beforehand in the DFT code, with the same PAW files. A threshold shift is the vacuum step of a blank, which is the same stack with a layer of HfO₂, less this stack's.", "check_against_measurements": "This method missed its check: for six elements, differences between mean shifts were 0.32 V off, where 0.25 was allowed and predicting no change gives 0.44. That supports a large change's direction, and not its size. The other quantities are unchecked. No measured shift was compared for Lu. Measured with Sr alone, in other stacks: the most negative of five caps of unknown dose (Kirsch et al., Applied Physics Letters, 2008), whose shifts were 0.25 to 0.6 V in size (Sivasubramani et al., VLSI Symposium 2007).", "limits": "There is no silicon channel, gate metal or fixed charge, and the layer was put at the interface by hand. The potentials have no explicit long-range electrostatics. PET-MAD's energies favour large dipoles more than r²SCAN's do, so it probably exaggerates differences between layers. The slab's free faces can set its gap. The melt's height is fixed by an assumed volume for each oxide, which the added thickness mostly repeats.", "note": "This is one small glass. Its step scatters from glass to glass by 0.6 to 1.2 V, depending on the layer, so only the mean of many is a prediction. A state's shares are as the DFT code divides it among the atoms, and another division would give other shares.", "zero_of_the_shifts": "The blank only adds HfO₂ to HfO₂, which should shift nothing, yet its vacuum step lies 0.26 ± 0.05 V from that of the stack with no layer, for an unknown cause. So the zero of these shifts is unsure by about that much, and those from the blank were mostly more negative than the measured ones.", "threshold_shift_of_all_cells_V": {"mean": -0.801, "standard_error": 0.08, "cells": 128, "mean_from_the_stack_with_no_layer": -0.537}, "r2SCAN": {"vacuum_step_hafnia_less_silica_eV": -0.186, "slab_gap_eV": 3.911, "highest_filled_state_shares": {"O": 0.93, "Si": 0.0, "Hf": 0.04, "Lu": 0.02, "Sr": 0.01}, "lowest_empty_state_shares": {"O": 0.69, "Si": 0.22, "Hf": 0.02, "Lu": 0.04, "Sr": 0.03}, "threshold_shift_V": -1.276, "largest_force_left_eV_per_angstrom": 0.098, "dopants": {"Lu": {"effective_coordination_number": 5.11, "oxygen_bond_angstrom": 2.18, "share_of_its_oxygens_on_Si": 0.52, "share_of_its_oxygens_on_Hf": 0.57}, "Sr": {"effective_coordination_number": 5.14, "oxygen_bond_angstrom": 2.569, "share_of_its_oxygens_on_Si": 0.4, "share_of_its_oxygens_on_Hf": 0.6}}, "Si_O_Si_bridges": 42, "oxygens_on_one_Si": 12, "O_O_bonds": 0}, "structure_from_the_learned_potentials": {"cell_angstrom": [10.5, 10.5, 29.0], "elements": "O Si O O O O O O O O O O O Si Si Si O O Si Si O O O O Si Si O Si Si O Si O Si O O O O Si O Si Si O O O Si O O O O O Si O O O O O O O Si O Si O Si O O Si Si Si Si O O O Hf O O Hf Hf O O O O O O O O O O O O Hf O O O Hf O Hf O O O O O O Hf O Hf O O Hf Hf Hf O O Hf O O O Hf Hf O O O O Hf O Hf Hf O Hf O Hf O Hf O O Hf Hf O O O Hf O O O Hf O Lu O Lu O Lu Sr O O O Lu Sr O Sr O O O Sr", "tags": "011001110001000011001101111100011001001110000010100101100001111000110011111211222221112122211112112122211122112122221122112121221122211222111212111111111111111111", "positions_angstrom": [[9.02, 7.674, 6.095], [9.788, 8.552, 11.528], [2.549, 6.943, 10.823], [6.569, 7.898, 8.704], [5.704, 0.952, 7.746], [1.167, 10.49, 14.396], [7.772, 4.558, 11.41], [2.688, 1.358, 10.147], [7.184, 9.766, 6.157], [5.627, 4.313, 5.529], [6.888, 3.154, 7.413], [3.998, 2.474, 12.194], [9.786, 10.264, 6.054], [10.114, 6.482, 6.433], [3.222, 9.884, 6.375], [6.782, 3.162, 5.785], [9.874, 10.095, 11.892], [10.006, 10.139, 17.789], [4.653, 4.762, 6.794], [9.652, 3.538, 6.069], [5.707, 5.901, 10.416], [0.182, 7.772, 10.398], [3.261, 10.345, 7.927], [5.839, 2.391, 9.8], [6.408, 5.272, 11.784], [1.694, 7.816, 9.741], [1.927, 9.42, 9.744], [10.123, 6.848, 14.239], [9.175, 4.836, 8.691], [6.327, 1.685, 5.294], [5.993, 0.391, 6.222], [6.946, 10.322, 10.047], [2.464, 9.8, 13.819], [0.166, 2.249, 5.928], [3.303, 5.57, 6.37], [9.557, 3.078, 12.587], [5.41, 5.811, 7.76], [2.508, 6.942, 6.787], [6.402, 1.398, 12.091], [5.468, 2.505, 12.968], [7.653, 8.979, 9.349], [2.224, 7.022, 8.379], [3.272, 8.268, 6.294], [9.987, 6.098, 8.025], [8.67, 9.215, 6.585], [1.891, 0.118, 5.753], [8.25, 8.322, 10.747], [4.352, 3.371, 7.631], [8.356, 2.127, 10.424], [10.084, 5.055, 5.622], [0.534, 0.724, 6.457], [9.849, 4.278, 10.066], [1.067, 7.062, 6.075], [1.473, 2.125, 12.37], [5.659, 4.118, 12.636], [8.748, 9.251, 8.207], [8.274, 3.358, 5.213], [9.363, 3.619, 7.652], [5.638, 2.512, 8.219], [3.223, 0.145, 12.645], [6.925, 1.418, 10.557], [6.676, 6.598, 12.666], [8.95, 3.486, 11.201], [4.597, 10.316, 5.654], [0.81, 0.624, 8.086], [6.348, 6.304, 8.96], [2.792, 1.446, 11.81], [3.336, 7.647, 12.054], [2.168, 0.381, 8.976], [7.698, 5.417, 8.955], [9.66, 7.732, 12.95], [3.762, 6.491, 13.084], [10.452, 1.494, 17.116], [2.111, 8.409, 12.93], [1.742, 2.269, 16.683], [1.926, 0.734, 23.354], [2.031, 10.118, 19.684], [0.801, 6.382, 18.486], [3.675, 7.132, 23.786], [3.675, 9.939, 23.726], [7.174, 9.941, 23.734], [7.176, 1.883, 23.785], [3.675, 4.69, 23.732], [5.324, 6.088, 18.07], [7.162, 3.267, 20.089], [3.5, 6.225, 19.903], [8.915, 4.737, 21.778], [7.26, 5.816, 19.938], [8.924, 7.458, 21.97], [8.924, 0.736, 23.356], [5.424, 9.985, 21.773], [7.13, 8.664, 20.134], [3.352, 6.832, 16.698], [5.587, 10.153, 19.635], [0.277, 9.092, 20.098], [1.925, 5.984, 23.359], [9.546, 1.789, 15.366], [7.061, 7.803, 16.445], [8.914, 9.985, 21.772], [8.262, 5.322, 17.685], [7.173, 4.692, 23.74], [5.424, 4.736, 21.777], [5.426, 0.735, 23.358], [4.51, 8.566, 11.52], [7.225, 6.979, 18.315], [3.714, 8.93, 20.173], [3.675, 1.88, 23.784], [0.176, 3.321, 22.258], [8.802, 9.734, 19.552], [1.855, 5.083, 19.69], [1.923, 4.732, 21.776], [6.576, 8.749, 14.086], [3.677, 8.57, 22.255], [1.926, 2.206, 21.967], [5.425, 7.457, 21.973], [1.922, 9.981, 21.771], [3.82, 7.584, 18.498], [8.706, 4.335, 19.457], [0.173, 9.94, 23.724], [0.176, 7.132, 23.784], [3.457, 3.452, 20.09], [0.833, 5.854, 13.912], [0.176, 8.569, 22.254], [3.989, 0.739, 18.981], [7.175, 3.326, 22.261], [0.289, 8.106, 17.636], [7.177, 7.134, 23.787], [3.676, 3.321, 22.258], [0.158, 3.973, 20.109], [3.043, 2.429, 18.281], [0.177, 1.881, 23.783], [8.924, 5.986, 23.362], [5.428, 2.208, 21.972], [2.923, 4.797, 15.097], [6.983, 6.829, 14.784], [5.426, 5.985, 23.362], [8.925, 2.209, 21.97], [0.174, 4.69, 23.729], [7.298, 0.455, 18.99], [4.28, 4.948, 16.514], [4.874, 3.302, 17.588], [1.925, 7.455, 21.969], [2.513, 4.421, 17.909], [7.175, 8.575, 22.258], [5.935, 5.266, 15.419], [6.427, 8.686, 12.103], [8.979, 7.99, 18.506], [10.273, 1.201, 13.346], [1.382, 1.35, 19.045], [5.415, 4.583, 19.642], [5.574, 9.91, 15.839], [8.823, 6.047, 14.765], [3.454, 9.171, 14.93], [0.299, 7.602, 15.616], [2.566, 7.037, 14.783], [0.698, 4.562, 16.304], [5.365, 8.84, 18.145], [2.407, 4.448, 12.682], [9.364, 2.927, 17.908], [5.702, 2.128, 14.487], [2.134, 8.872, 18.065], [7.491, 3.305, 16.066]]}, "structure_after_r2SCAN": {"cell_angstrom": [10.5, 10.5, 29.0], "elements": "O Si O O O O O O O O O O O Si Si Si O O Si Si O O O O Si Si O Si Si O Si O Si O O O O Si O Si Si O O O Si O O O O O Si O O O O O O O Si O Si O Si O O Si Si Si Si O O O Hf O O Hf Hf O O O O O O O O O O O O Hf O O O Hf O Hf O O O O O O Hf O Hf O O Hf Hf Hf O O Hf O O O Hf Hf O O O O Hf O Hf Hf O Hf O Hf O Hf O O Hf Hf O O O Hf O O O Hf O Lu O Lu O Lu Sr O O O Lu Sr O Sr O O O Sr", "tags": "011001110001000011001101111100011001001110000010100101100001111000110011111211222221112122211112112122211122112122221122112121221122211222111212111111111111111111", "positions_angstrom": [[9.02, 7.674, 6.095], [9.684, 8.596, 11.482], [2.461, 6.901, 10.792], [6.569, 7.898, 8.704], [5.704, 0.952, 7.746], [1.082, 10.524, 14.221], [7.923, 4.837, 11.496], [2.75, 1.357, 10.104], [7.184, 9.766, 6.157], [5.627, 4.313, 5.529], [6.888, 3.154, 7.413], [3.908, 2.607, 12.148], [9.786, 10.264, 6.054], [10.114, 6.482, 6.433], [3.222, 9.884, 6.375], [6.782, 3.162, 5.785], [9.757, 10.157, 11.762], [9.534, 10.106, 17.661], [4.653, 4.762, 6.794], [9.652, 3.538, 6.069], [5.702, 5.844, 10.386], [0.119, 7.801, 10.388], [3.261, 10.345, 7.927], [5.861, 2.433, 9.793], [6.431, 5.324, 11.777], [1.64, 7.819, 9.732], [1.897, 9.42, 9.73], [9.806, 6.919, 14.197], [9.175, 4.836, 8.691], [6.327, 1.685, 5.294], [5.993, 0.391, 6.222], [6.988, 10.41, 9.991], [2.412, 9.833, 13.727], [0.166, 2.249, 5.928], [3.303, 5.57, 6.37], [9.735, 3.305, 12.629], [5.41, 5.811, 7.76], [2.508, 6.942, 6.787], [6.242, 1.327, 12.076], [5.366, 2.518, 12.93], [7.623, 9.013, 9.336], [2.224, 7.022, 8.379], [3.272, 8.268, 6.294], [9.987, 6.098, 8.025], [8.67, 9.215, 6.585], [1.891, 0.118, 5.753], [8.172, 8.329, 10.715], [4.352, 3.371, 7.631], [8.299, 2.255, 10.67], [10.084, 5.055, 5.622], [0.534, 0.724, 6.457], [9.869, 4.292, 10.056], [1.067, 7.062, 6.075], [1.398, 2.058, 12.224], [5.817, 4.051, 12.558], [8.748, 9.251, 8.207], [8.274, 3.358, 5.213], [9.363, 3.619, 7.652], [5.638, 2.512, 8.219], [3.279, 0.216, 12.643], [6.903, 1.462, 10.606], [6.502, 6.676, 12.642], [8.986, 3.65, 11.293], [4.597, 10.316, 5.654], [0.81, 0.624, 8.086], [6.348, 6.304, 8.96], [2.791, 1.478, 11.768], [3.269, 7.615, 12.008], [2.168, 0.381, 8.976], [7.698, 5.417, 8.955], [9.438, 7.852, 12.916], [3.585, 6.461, 13.068], [10.072, 1.46, 17.024], [2.051, 8.484, 12.785], [1.359, 2.21, 16.52], [1.478, 0.679, 23.224], [1.606, 10.09, 19.562], [0.371, 6.317, 18.383], [3.227, 7.077, 23.656], [3.227, 9.884, 23.596], [6.726, 9.886, 23.604], [6.729, 1.828, 23.654], [3.228, 4.635, 23.601], [4.871, 6.033, 17.976], [6.741, 3.215, 19.942], [3.039, 6.161, 19.795], [8.468, 4.682, 21.648], [6.814, 5.782, 19.864], [8.476, 7.403, 21.84], [8.477, 0.681, 23.226], [4.976, 9.93, 21.642], [6.681, 8.619, 20.017], [2.88, 6.752, 16.606], [5.13, 10.074, 19.517], [-0.154, 9.053, 19.942], [1.478, 5.929, 23.228], [9.263, 1.738, 15.216], [6.729, 7.83, 16.412], [8.466, 9.93, 21.642], [7.764, 5.296, 17.598], [6.725, 4.637, 23.61], [4.976, 4.681, 21.647], [4.979, 0.68, 23.228], [4.452, 8.51, 11.446], [6.737, 6.984, 18.286], [3.269, 8.882, 20.049], [3.227, 1.825, 23.654], [-0.272, 3.266, 22.128], [8.357, 9.692, 19.415], [1.425, 4.988, 19.557], [1.475, 4.677, 21.646], [6.314, 8.795, 14.078], [3.229, 8.515, 22.125], [1.478, 2.151, 21.836], [4.978, 7.402, 21.843], [1.475, 9.926, 21.641], [3.345, 7.517, 18.396], [8.27, 4.323, 19.344], [-0.275, 9.885, 23.594], [-0.272, 7.077, 23.654], [3.02, 3.375, 19.944], [0.525, 5.959, 13.811], [-0.272, 8.514, 22.124], [3.558, 0.657, 18.813], [6.728, 3.271, 22.131], [-0.143, 8.06, 17.59], [6.729, 7.079, 23.656], [3.228, 3.266, 22.128], [-0.284, 3.907, 19.989], [2.648, 2.364, 18.114], [-0.271, 1.826, 23.653], [8.476, 5.932, 23.231], [4.98, 2.153, 21.842], [2.56, 4.753, 14.943], [6.642, 6.85, 14.767], [4.978, 5.93, 23.232], [8.478, 2.154, 21.84], [-0.274, 4.636, 23.599], [6.815, 0.346, 18.771], [3.876, 4.905, 16.397], [4.467, 3.235, 17.434], [1.477, 7.4, 21.838], [2.099, 4.355, 17.762], [6.727, 8.52, 22.128], [5.547, 5.298, 15.337], [6.333, 8.794, 12.102], [8.544, 7.927, 18.452], [10.169, 1.22, 13.258], [0.956, 1.309, 18.876], [4.983, 4.501, 19.51], [5.399, 9.967, 15.876], [8.502, 6.102, 14.688], [3.296, 9.15, 14.887], [-0.052, 7.663, 15.556], [2.265, 7.059, 14.665], [0.35, 4.506, 16.102], [4.94, 8.711, 18.063], [1.953, 4.459, 12.547], [8.978, 2.919, 17.752], [5.522, 2.128, 14.451], [1.694, 8.841, 17.959], [7.13, 3.333, 16.016]]}, "run_times": ["melt and quench of 2 cells with the learned potential PET-MAD, 64 runs (162 atoms): 1,963 to 6,374 s each on 4 vCPUs (AMD EPYC, Intel Xeon).", "r²SCAN relaxation, 128 runs (162 atoms): 132 to 959 s each on 16 vCPUs (AMD EPYC, Intel Xeon).", "HSE06 single point, 4 runs (162 atoms): 443 to 1,154 s each on 16 vCPUs (AMD EPYC, Intel Xeon)."]}